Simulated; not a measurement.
{"formula": "YBi2O4I", "space_group": "P4/mmm", "property": "Bader charges", "method": {"name": "r²SCAN, with Bader's analysis of the density", "program": "our DFT code", "known_error": "In our tests on over 100 crystals, our DFT code's and VASP's mean charges of an element differed by 0.01 e in the median, and by about 0.3 e at most, in perchlorates, where our DFT code's match a calculation with all the electrons."}, "notes": ["A Bader charge is not an oxidation state: in a salt it's usually smaller, and in an alloy it also counts how the atoms share the space.", "Our own script averages the atoms' charges, and gives any maximum of the density on a bond between two like atoms of a non-metal or metalloid to those atoms.", "The values leave out spin–orbit coupling.", "The remaining notes are on the crystal's structure and ground state.", "The gap in r²SCAN is typically 20 to 30% too narrow, by our tests.", "With spin–orbit coupling a gap in r²SCAN is usually too narrow, so it needn't be nearer the real one than the gap without."], "values": {"mean_charges_e": {"Y": 2.29, "Bi": 1.83, "O": -1.32, "I": -0.65}, "mean_basin_volumes_Å3": {"Y": 12.2, "Bi": 20.4, "O": 13.7, "I": 40.1}}, "structure": {"cell": {"a": 3.91, "c": 9.681}, "sites": [["Y", "1a", 0, 0, 0], ["Bi", "2h", 0.5, 0.5, 0.2545], ["O", "4i", 0, 0.5, 0.1418], ["I", "1b", 0, 0, 0.5]], "relaxed_in": "r²SCAN", "starting_structure": "a measured one from the Crystallography Open Database"}, "ground_state": {"method": "r²SCAN", "program": "our DFT code", "energy_above_hull_meV_per_atom": 0, "magnetic_order": "none"}, "run_times": {"this_property": ["Our DFT code, r²SCAN single point with Bader charges (8 atoms, 256 k-points): 10 s on 4 vCPUs (AMD EPYC)."]}}